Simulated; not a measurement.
{"film": "amorphous In–Ga–Zn oxide (In:Ga:Zn = 4:1:1)", "defect": "one added H", "series": "Added H atoms in amorphous In–Ga–Zn oxide (In:Ga:Zn = 4:1:1), from site to site", "method": "Plane-wave PAW DFT in our DFT code, at the one k-point (¼, ¼, ¼) and at the film's own fixed lattice. r²SCAN found the structures, with the middle of a smooth cutoff at 330 eV in the searches and then at 540 eV. HSE06, DD-PBE0 and HISS are single points at those structures, at 510 eV. DD-PBE0 has 1/ε∞ = 0.257 of exact exchange, by the film's calculated ε∞, and HISS is a double range-separated hybrid. An even number of electrons was relaxed without spin, and then tested for a lower magnetic state in r²SCAN, but in the hybrids only at saddles with a narrow gap. \"HSE06, relaxed\" is no single point, but has each structure converged again in HSE06. At each charge DFT relaxed starting structures about the site, and for a full shell that stayed there a learned potential proposed more. The lowest form at the site was taken, which needn't be the lowest in the cell. Where hops were searched, it then settled, step by step, into any lower minimum that it reaches with its electrons kept, either over less than 0.2 eV or, if that minimum is no hop away, by a way no higher than its lowest hop. Values are for the settled form unless they say otherwise. H was searched throughout one sphere, of radius 3.5 Å about an O, so its forms lie at different places. At +1 it's a hydroxyl. At −1 it was searched as H⁻ on metal, and separately as a hydroxyl beside two electrons that metals trap within 4.2 Å of the H, and a level takes the lower of those in each method unless it says otherwise. That second search mostly began by drawing two metals together as the O between them made way. It had no learned potential, hops or settling, so how fast its form arises is unknown, and charge 0 wasn't started from it. A formation energy has the Fermi level at the conduction edge, counts O from ½O₂ and H from ½H₂ at rest, and has Kumagai and Oba's correction for a charge's images. A level (q/q′) is the Fermi level at which those charges tie. Levels are counted from the same method's conduction edge in the perfect cell, with its atoms at rest, so a negative one is in the gap and a positive one in the band. That edge is at Γ, from a 2×2×2 mesh. Electrons that spread over more than a quarter of the atoms are the band's, and give no value. Atoms' shares and charges, lengths and harmonic wavenumbers are r²SCAN's. A free energy adds the ideal gas and three modes for each atom that comes or goes, and no other change in the film's vibrations or edges. To see whether the glass itself had relaxed, each full shell's form was undone, with any missing O put back in the best of up to 25 holes. A form one hop away wasn't, and may include such a gain. It's the end of one of the lowest few hops, and others may end lower. In, Ga and Zn count as bonded to O within 2.65, 2.35 and 2.5 Å, and to H within 2.45, 2.2 and 2.25. A bond to O is broken or made if it passes that by 0.15 Å on both sides. Coordinates are in Å from the O, the vacant site, the H or the middle of two H.", "film's_making": "The film is modelled by 7 cubic, periodic and stoichiometric cells of 174 atoms, with no surface and no hydrogen of their own. A learned potential cooled each from a melt, at 10 K/ps from 1,900 to 700 K, at no pressure. 1 more of this film's cells was dropped for beginning to crystallise. r²SCAN relaxed the cells to zero pressure, though a cube keeps a shear stress of about 1 GPa, and aged them: it put a vacancy (neutral, and +2) or a proton at each O, or a hydride beside each metal atom, relaxed, undid that and relaxed again, and kept any form that was over 0.04 eV lower with no O–O or metal–metal bond. A wider search can still find lower ones. A sputtered or ALD film isn't made so, and its structure may differ.", "known_errors": "At 34 sites r²SCAN's search was repeated with twice the effort and another seed. Of their 60 forms, 49 kept their energy within 0.05 eV. Seven came out lower, by up to 0.4 eV (about 30% of r²SCAN's gap), and four higher, by up to 0.75. Forms in five compositions were relaxed again in cells eight times as large, in r²SCAN at the lower cutoff and with no new search. Some bare vacancies then gave their electrons to the band, and fell by 0.4 to 1.5 eV (30% of r²SCAN's gap or more), so the small cell can hold forms that a film wouldn't. They were all three neutral ones whose filled level lay within 0.3 eV of the conduction edge, three of 13 from there to 0.7, and seven of nine at +1 within 0.6, but none of 13 deeper forms. With electrons kept at the defect, 39 levels moved by 0.05 eV (root mean square; 4% of that gap), and 81 formation energies by 0.06, but 20 others, in which more than five atoms move over 0.5 Å, by 0.18 (15%). At the same structures, 16 r²SCAN levels differed in VASP by 0.04 eV, and 40 formation energies by 0.07 (root mean squares; 3 and 5% of the gap). From each method's conduction edge, 29 levels lay on average 0.57 eV higher in r²SCAN than in the RPA with G₀W₀'s edge, and 0.40 higher in HSE06 (19 and 14% of G₀W₀'s gap). DD-PBE0's and HISS's differed from the RPA's by 2 and 5% of it (root mean squares), though their gaps are 17% wider. Those tests were made before the hydroxyl was searched at −1. With about twice the starts its energy stayed within 0.05 eV at 17 of 24 sites, fell at six, by up to 0.3 eV (about 25% of r²SCAN's gap), and rose at one, by 0.4. A site then also starts from the whole cell's other minima, which lowered about one in eight, by a median of 0.3 eV and up to 1.2. Others may be missed by as much. In cells eight times as large, 20 forms with two electrons trapped beside one H were relaxed again too. Five of the nine whose filled level lay over r²SCAN's conduction edge or within 0.3 eV of it gave them to the band, but none of 11 deeper ones. With their electrons kept, their levels moved by 0.05 eV (root mean square; 3% of r²SCAN's gap). With the hydroxyl, 13 r²SCAN levels differed in VASP by 0.02 eV (2% of the gap), and 11 lay on average 0.57 eV over the RPA's, HSE06's 0.36 over, DD-PBE0's 0.04 under and HISS's 0.06 over (19, 12, 1 and 2% of G₀W₀'s gap). The correction for images puts its whole charge at the H, which by a model of two point charges lowers its level by about 0.02 eV.", "lab_check": "We found no measured thermodynamic level or formation energy of this defect in an amorphous film, so those and their trends with composition are unchecked. r²SCAN and HSE06 make H a shallow donor in crystalline ZnO, In₂O₃ and β-Ga₂O₃, as H or muonium is observed to be, while DD-PBE0 and HISS put its (+1/−1) level 0.3 eV under β-Ga₂O₃'s conduction edge. In dense amorphous InGaZnO₄ each method makes the lowest H⁺ stabler than the lowest H⁻ up to the conduction edge, in all eight cells, and in HSE06 no neutral atom was stable at any of 58 sites, as measured carriers and muons imply. A hydroxyl beside two trapped electrons, which was searched after that check, is stabler than the cell's lowest H⁺ at the edge in one of them in DD-PBE0 and HISS, and in none in r²SCAN or HSE06. With no bar set, H⁻'s filled level there (at the 50 or so sites where it stood out from the valence band) was on average 27% shallower in HSE06 than a measured state that grows with H but may be OH's, and 3 to 6% deeper in HISS and DD-PBE0. Five of hydrogen's harmonic wavenumbers in crystalline ZnO and In₂O₃ were 5.3% from measured ones in r²SCAN (root mean square, with the stretches' anharmonicity taken out), which just misses our bar of 5%. HSE06's gap of amorphous InGaZnO₄ is 21% under measured ones, and DD-PBE0's and HISS's are 8 to 9% over.", "cell": {"atoms": "In48 Ga12 Zn12 O102", "side_Å": 13.17, "film's_density_g/cm³": 6.37}, "site": "cell 5, site 151, an O that was chosen at random, apart from its cell's others", "cell's_gap_eV": {"r²SCAN": 1.22, "HSE06": 2.22, "DD-PBE0": 2.98, "HISS": 3.11, "HSE06, relaxed": 2.3}, "calculated_static_permittivity_in_the_correction": 14.0, "charges": [{"charge": "+1", "starting_structures": "54, of which 11 went to another place or bonding", "hydrogen_is": "a hydroxyl", "hydrogen": [{"nearest_O_Å": 1.018, "next_O_Å": 1.6, "between_those_O_Å": 2.61, "nearest_O's_metals": "In at 2.21 Å (6 O), In at 2.25 Å (6 O), In at 2.30 Å (6 O)", "Bader_charge_e": 0.62}], "from_the_chosen_site_Å": 1.66, "film's_change": {"furthest_move": "O by 0.53 Å", "move_over_0.5_Å": "1 O", "bonds_made": "1 In–O"}, "atoms_within_3.5_Å_xyz": "H 0.00 0.00 0.00; O 0.36 0.52 -0.80; O -0.64 -0.93 1.13; In 1.18 -1.36 -1.74; In -1.67 0.73 -1.86; In 0.60 2.58 -0.06; In 0.22 0.45 2.63; O -0.78 2.13 1.55; Ga -2.46 -1.07 0.90; O -2.83 0.53 0.03; O 1.86 1.50 1.65; O -1.01 -1.28 -2.45; O 1.44 -2.58 -0.11; In 0.31 -2.82 1.67; O -1.32 2.81 -1.36; O 1.24 -1.49 2.91; Zn 3.39 0.46 0.72", "H's_wavenumbers_cm⁻¹": [2706, 1235, 1120], "formation_energy_eV": {"r²SCAN": -1.0, "HSE06": -0.84, "DD-PBE0": -0.51, "HISS": -0.47, "HSE06, relaxed": -0.79}, "of_which_the_images'_correction_in_r²SCAN_eV": 0.1, "to_add_for_a_free_energy_eV": {"for its H, against 0.05 bar of H₂": {"250 °C": 0.56}}}, {"charge": "0", "searched_without": "any start from the hydroxyl beside trapped electrons, which with one electron may be a form too, and the lowest", "starting_structures": "2, of which 2 gave electrons to the conduction band", "no_form": "r²SCAN found none here, and the hybrids weren't tried."}, {"charge": "−1", "searched_as": "H⁻ on metal", "starting_structures": "45, of which 6 went to another place or bonding and 12 gave electrons to the conduction band", "hydrogen_is": "H on metal", "hydrogen": [{"nearest_O_Å": 2.661, "its_metals": "Zn at 1.56 Å (3 O), In at 2.35 Å (6 O)", "Bader_charge_e": -0.42}], "from_the_chosen_site_Å": 3.24, "film's_change": {"furthest_move": "O by 0.84 Å", "move_over_0.5_Å": "3 O and 1 In", "bonds_broken": "1 In–O, 1 Ga–O and 2 Zn–O", "bonds_made": "1 In–O"}, "atoms_within_3.5_Å_xyz": "H 0.00 0.00 0.00; Zn 0.55 1.39 -0.43; In 1.15 -1.66 -1.21; O -1.74 -0.70 1.88; O -1.25 -1.75 -1.58; O 0.76 -0.18 -2.59; O 0.58 -2.56 0.71; O 2.60 -0.87 0.05; O -0.88 2.64 0.37; Ga -0.36 -0.20 2.91; In -2.27 -1.88 0.28; In -2.38 1.32 1.25; O 1.82 2.31 1.01; O 1.57 -0.11 2.76; O -3.17 -0.03 -0.26; In -1.40 -0.17 -2.89; O 1.11 2.77 -1.63; O -0.81 1.58 2.95; In 2.20 -1.94 1.83", "H's_wavenumbers_cm⁻¹": [1769, 764, 587], "highest_filled_Kohn–Sham_level_with_over_8%_on_H,_where_near_or_over_the_valence_edge_eV": {"r²SCAN": -0.73, "HSE06": -1.62, "DD-PBE0": -2.37, "HISS": -2.42, "HSE06, relaxed": -1.74}, "formation_energy_eV": {"r²SCAN": 1.56, "HSE06": 1.48, "DD-PBE0": 1.13, "HISS": 1.05, "HSE06, relaxed": 1.43}, "of_which_the_images'_correction_in_r²SCAN_eV": 0.1, "to_add_for_a_free_energy_eV": {"for its H, against 0.05 bar of H₂": {"100 °C": 0.31}}}, {"charge": "−1", "searched_as": "a hydroxyl beside two trapped electrons", "starting_structures": "92, of which 62 gave electrons to the conduction band, 8 went to another place or bonding and 6 trapped their charge elsewhere in the film", "hydrogen_is": "a hydroxyl", "hydrogen": [{"nearest_O_Å": 0.984, "next_O_Å": 1.89, "between_those_O_Å": 2.87, "nearest_O's_metals": "In at 2.14 Å (5 O), Zn at 2.21 Å (4 O), In at 2.27 Å (6 O)", "Bader_charge_e": 0.58}], "trapped_electrons": {"of_the_highest_filled_level": "In with 4 O has 20% (and gains 0.62 e), In with 5 O has 11% (and gains 0.34 e)", "closest_of_those_metals": "In–In at 3.11 Å, against 3.26 in the perfect film"}, "from_the_chosen_site_Å": 2.7, "film's_change": {"furthest_move": "O by 1.40 Å", "move_over_0.5_Å": "6 O and 1 In", "bonds_broken": "5 In–O", "bonds_made": "4 In–O, 1 Ga–O and 1 Zn–O"}, "atoms_within_3.5_Å_xyz": "H 0.00 0.00 0.00; O 0.54 -0.37 0.74; O -0.93 0.62 -1.52; In -1.73 -1.36 -1.03; Ga -0.70 2.26 -0.67; In 2.41 0.69 0.02; O -2.34 -0.55 0.87; In -0.80 -0.51 2.40; Zn 1.33 -2.32 0.05; O 1.13 2.38 -0.50; O -0.07 -2.58 -1.28; O -1.45 2.30 1.05; O 2.80 -1.35 -0.52", "H's_wavenumbers_cm⁻¹": [3330, 1110, 907], "trapped_electrons'_Kohn–Sham_level_eV": {"r²SCAN": 0.15, "HSE06": -0.22, "DD-PBE0": -0.88, "HISS": -0.55, "HSE06, relaxed": -0.5}, "formation_energy_eV": {"r²SCAN": 1.5, "HSE06": 1.47, "DD-PBE0": 1.17, "HISS": 1.44, "HSE06, relaxed": 1.42}, "of_which_the_images'_correction_in_r²SCAN_eV": 0.03, "relaxed_at_+1,_in_r²SCAN_at_the_lower_cutoff": {"over_the_form_given_at_+1_eV": 0.93, "film's_furthest_atom_from_its_first_place_Å": 1.14}}], "level_(+1/−1)_from_the_conduction_edge_eV": {"r²SCAN": 1.25, "HSE06": 1.15, "DD-PBE0": 0.82, "HISS": 0.76, "HSE06, relaxed": 1.11}, "that_level_with_each_form_at_−1_eV": {"searched as H⁻ on metal": {"r²SCAN": 1.28, "HSE06": 1.16, "DD-PBE0": 0.82, "HISS": 0.76, "HSE06, relaxed": 1.11}, "searched as a hydroxyl beside two trapped electrons": {"r²SCAN": 1.25, "HSE06": 1.15, "DD-PBE0": 0.84, "HISS": 0.96, "HSE06, relaxed": 1.11}}, "stable_charge_at_the_conduction_edge,_before_any_hop": {"r²SCAN": "+1", "HSE06": "+1", "DD-PBE0": "+1", "HISS": "+1", "HSE06, relaxed": "+1"}, "those_methods_agree_on_it": true, "notes": ["In the second form at −1, in r²SCAN and HSE06, the highest filled level lies over the conduction edge or within 0.3 eV of it, so in a larger cell the band may take its electrons.", "In the second form at −1, a start whose charge was trapped further off, and so doesn't count as this defect's, lay 0.9 eV lower in the search.", "In the second form at −1, the film doesn't go back once the defect is undone, but in r²SCAN stays 0.41 eV over where it began."], "note_on_the_runs": "A run of rough relaxations has up to four, with the time of all and the steps of the longest.", "run_times": ["rough r²SCAN relaxations of a search, in our DFT code, 31 runs (174 to 175 atoms): 53 to 533 s each on 8 vCPUs (AMD EPYC).", "relaxations with a learned potential, and not DFT, 2 runs (175 atoms): 6 to 7 s each on one shared H100.", "r²SCAN relaxation and single point, in our DFT code, 4 runs (174 to 175 atoms): 169 to 404 s each on 8 vCPUs (AMD EPYC, Intel Xeon).", "single points in HSE06, DD-PBE0, HISS, with the search for lower states, in our DFT code, 3 runs (174 to 175 atoms): 39 to 45 s each on one H200.", "HSE06 relaxation and single point, in our DFT code, 3 runs (174 to 175 atoms): 21 to 29 s each on one H200.", "r²SCAN force constants by finite differences, in our DFT code, 3 runs (175 atoms): 253 to 1,047 s each on 8 vCPUs (AMD EPYC, Intel Xeon).", "the molecule H₂ in each method, in our DFT code (2 atoms): 136 s on one H200.", "rough r²SCAN relaxations of a search, in our DFT code, 25 runs (174 to 175 atoms): 130 to 3,040 s each on 4 vCPUs (AMD EPYC, Intel Xeon).", "single points in HSE06, DD-PBE0, HISS, with the search for lower states, in our DFT code (175 atoms): 49 s on one H100.", "HSE06 relaxation and single point, in our DFT code (175 atoms): 40 s on one H100.", "r²SCAN relaxation and single point, in our DFT code (174 atoms): 18 s on one H200.", "single points in r²SCAN, HSE06, DD-PBE0, HISS, with the search for lower states, in our DFT code (174 atoms): 136 s on one H200.", "single points in HSE06, with the search for lower states, in our DFT code (174 atoms): 39 s on one H200."]}